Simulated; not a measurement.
{"formula": "KNdS2", "space_group": "R-3m", "property": "point defect", "of": {"defect": "Zr on Nd's site"}, "method": {"name": "r²SCAN+rVV10 supercell at one k-point, searched from several starting structures in PBEsol, corrected for its size, and set against HSE06's band edges", "program": "VASP 6.6.1, with our DFT code for the band edges and the permittivity, and pydefect 0.10.1 for the correction"}, "notes": ["Charges from +1 to −1 were calculated, in a supercell of 48 atoms whose images lie 11.3 Å apart. There, at one mean-value k-point, away from Γ, VASP relaxed ten defect structures with PBEsol, and then, with r²SCAN+rVV10, the best at each charge that the defect held. A relaxation stops, often at its first step in the second functional, once it is predicted to gain under 4 meV more in the first or 8 meV in the second, and that gain is counted. One that runs out of steps may have up to 50 meV left. The size correction (after Kumagai and Oba) uses a static permittivity of 7.2 to 14.5 by axis.", "Where Zr has a partly filled d or f shell, its levels are less sure, since r²SCAN misplaces such a shell.", "The remaining notes are on the crystal's structure and ground state.", "Nd is calculated as trivalent, with its 4f electrons held in the core, so their moment and levels are left out. Its PAW file is pslibrary's, regenerated with an added f projector that was set by agreement with VASP.", "The gap in r²SCAN+rVV10 is usually too narrow, but the 4f levels that are left out, above all Pr's and Tb's, can really lie inside a wide gap, and make the real one narrower still."], "caution": "Some of these results are doubtful; see the notes after them.", "values": {"host_band_gap_eV": 3.13, "stable_charges": [1, 0], "further_charges_may_be_stable": true, "transition_levels": [{"charges": "+1/0", "above_valence_band_eV": 2.53, "below_conduction_band_eV": 0.59, "kind": "electron localised at the defect"}], "formation_energy_with_fermi_level_at_valence_band_top_eV": {"+1": -2.2, "0": 0.33, "-1": 3.68}, "formation_energy_with_fermi_level_in_mid_gap_eV": -0.63, "growth_for_these_energies": {"favours_the_defect": "most", "chemical_potentials_from_elements_at_0_K_eV": {"Zr": -1.17, "Nd": -2.64}, "in_equilibrium_with": ["solid KZrS₂ from the Materials Project"]}, "unpaired_electrons_outside_4f_shells": {"+1": 0, "0": 1}, "capture_of_a_carrier": {"charge_before": 0, "captures": "hole", "zero_phonon_line_eV": 2.53, "relaxation_energy_eV": 0.39, "mean_phonon_energy_meV": 31, "huang_rhys_factor": 12.4, "classical_barrier_to_nonradiative_capture_eV": 2.97, "emission_peak_if_radiative_eV": 2.14, "emission_width_at_300_K_eV": 0.35}}, "structure": {"cell": {"a": 4.17, "c": 21.857}, "sites": [["K", "3a", 0, 0, 0], ["Nd", "3b", 0, 0, 0.5], ["S", "6c", 0, 0, 0.237]], "relaxed_in": "r²SCAN+rVV10", "starting_structure": "a measured one from the Crystallography Open Database"}, "ground_state": {"method": "r²SCAN+rVV10", "program": "our DFT code", "energy_above_hull_meV_per_atom": 0, "magnetic_order_without_4f_moments": "none"}, "notes_on_the_results": {"notes": ["Aligned by the mean electrostatic potential, HSE06's valence-band top lies 0.37 eV below r²SCAN+rVV10's, and its conduction-band bottom 0.21 eV above r²SCAN+rVV10's, whose gap is 2.55 eV with the supercell's settings. The 4f electrons of Nd are held in the core, so any band edge, level or trapping that they would bring is left out. Unless it is said below, a deep level stays put while those edges move, so its depth changes by that edge's shift.", "At the level (+1/0) the electron is localised on a single Zr (one with 6 S neighbours). Its energy is taken from the orbital that it fills, in the distorted cell with that orbital empty, since r²SCAN would spread it out, and moves with the conduction-band bottom from r²SCAN to HSE06. It isn't known whether the defect can turn negative, since no starting structure put a second electron into the first one's distortion.", "At a charge of +1, it has 6 S at 2.63 Å, where Nd had 6 S at 2.86 Å. At a charge of 0 the defect has the localised electron. 65% of its orbital is on one Zr, with 13% in all on two Nd nearby. The Zr's 6 bonds to S, of 2.63 Å, lengthen by between 0.01 and 0.06 Å.", "At a charge of 0 the defect can capture a hole from the valence-band top, which frees 2.53 eV. The atoms then move, by 1.5 amu^½ Å in mass-weighted distance, and give 0.39 eV to phonons, so the emission peaks at 2.14 eV. Of that relaxation, 0.22 eV is the correction for the cell's size, mostly for the ions' polarisation beyond it. The motion and its forces are only those within the cell. By the forces that set off that motion, the phonons' mean energy is 31 meV, and so the Huang–Rhys factor is 12. That makes the band 0.26 eV wide at half its height in the cold, and 0.35 eV at 300 K. The two states' parabolas cross 3.0 eV up, which is the classical barrier to capture without light. Any error in HSE06's gap passes into these energies. Stiff modes rule the phonons' mean energy, so the Huang–Rhys factor is a lower bound. This isn't the light of a transition within Zr's own d or f shells, which wasn't calculated. In our tests in GaN, this method's emission peaks were 0.15 to 0.9 eV too low.", "With the Fermi level less than 2.20 eV above the valence-band top its energy is below zero, so it would form until it had pushed the Fermi level back.", "Only the nearest neighbours are listed, so longer bonds may be left out. HSE06 often makes so wide a gap too narrow, by a few tenths of an eV or, in the widest, by over 2 eV, so levels may lie further from one edge or both than is given, and one just inside the true gap may be missed. The edges' error also passes into the formation energies of charged states, and of those with a shallow or localised carrier.", "The remaining notes are on the crystal's structure and ground state.", "Learned potentials relaxed some other structures of this formula and put them higher, and DFT didn't calculate them, so one may still be lower."], "on_the_method": {"known_error": "Twenty donors' levels were 0.15 eV from measured ones on average, but the seven deeper than 0.1 eV were 0.4 off and the worst 1.4; formation energies were 0.5 eV off for Schottky and Frenkel pairs, nearly all in halides, and a like calculation of neutral oxygen vacancies was 0.8 eV off."}}, "run_times": {"this_property": ["Our DFT code, r²SCAN single point, 2 runs (4 atoms): 9 s (108 k-points) and 13 s (392 k-points) on 4 vCPUs (Intel Xeon).", "Our DFT code, r²SCAN single point with band energies, 3 runs (4 atoms): from 6 s (108 k-points, bands at 8 k-points) to 12 s (196 k-points, bands at 4 k-points) on 4 vCPUs (Intel Xeon), summing to 28 s.", "Our DFT code, HSE06 single point (4 atoms, 108 k-points): 22 s on 16 vCPUs (Intel Xeon).", "Our DFT code, r²SCAN DFPT Γ-point phonons, permittivity and Born charges with their ground state (4 atoms, 108 k-points, 144-point k-mesh for the field's response in a reduced basis, 400-point k-mesh for the sum of the electric susceptibility): 4.4 min on 4 vCPUs (Intel Xeon).", "pydefect, finite-size charge corrections, 17 runs: 2 to 4 s each on 4 vCPUs (Intel Xeon), summing to 48 s.", "Its runs, timed or not, include those on the perfect crystal, and any on an element, but not those behind its hull of competing phases."]}}